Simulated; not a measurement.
{"formula": "Y3GaAl2", "space_group": "P-3m1", "property": "optical response and colour of a metal", "method": {"name": "r²SCAN", "program": "dft", "known_error": "In our tests on 21 metals, its reflectance near 633 nm missed the measured one by 4 percentage points in the median, but by 19 to 28 in copper, TiN and AuAl₂, and in an earlier test by 38 in VN."}, "notes": ["The spectrum is that of independent particles, without local fields or spin–orbit coupling. The free electrons' damping isn't calculated, but taken as 0.1 eV. The transitions between bands are smeared by 0.1 eV, and their lifetimes, which would smooth peaks and dips, are left out.", "A reflectance is a flat surface's at normal incidence, and the colour is that of its mirror reflection in daylight. They and ε are means over polarisations. The film is free-standing and has that mean ε, and the sunlight is AM1.5G. The sphere is far smaller than the wavelength, and a value for a range is a mean over photon energy.", "The lowest plasmon is taken as the first energy at which ε₁ rises through zero with an ε₂ under 2, or under 5 if that zero is sharp. The strongest peak of energy loss can lie far higher. Over 8 eV ε₁ often grazes zero, so the plasmon can be many eV wide, and another zero could have counted. Its energy hasn't been tested against measurement."], "values": {"unscreened_plasma_energy_of_free_electrons_eV": 3.83, "least_unscreened_plasma_energy_over_polarisations_eV": 3.67, "polarisation_of_plasmon_and_onset": "none, as they are those of the mean ε", "lowest_plasmon_eV": 13.68, "interband_onset_eV": null, "reflectance_percent": {"450 nm": 62, "550 nm": 62, "633 nm": 62, "650 nm": 62}, "permittivity_at_633_nm": {"ε1": -2.3, "ε2": 32}, "interband_ε2": {"0.5 eV": 3.9, "0.75 eV": 9.0, "1 eV": 15, "1.25 eV": 33, "1.5 eV": 43, "2 eV": 30, "3 eV": 15, "5 eV": 4.7}, "plasmonic_quality_−ε1/ε2_at_633_nm": 0.07, "colour_CIELAB": {"L*": 83, "a*": 0, "b*": 0, "C*": 0}, "sunlight_absorbed_by_an_opaque_piece_percent": 41, "daylight_through_a_10_nm_film_percent": 16, "width_of_hyperbolic_range_eV": 0.0, "absorption_of_a_small_sphere_in_water_um2_per_um3": {"400 to 700 nm": 12, "700 to 1350 nm": 2.7}, "mean_interband_ε2_from_800_to_2500_nm": 21}, "structure": {"cell": {"a": 5.073, "c": 6.222}, "sites": [["Y", "1a", 0, 0, 0], ["Y", "2d", "1/3", "2/3", 0.3422], ["Ga", "1b", 0, 0, 0.5], ["Al", "2d", "1/3", "2/3", 0.843]], "relaxed_in": "r²SCAN", "starting_structure": "a calculated one from the Alexandria database"}, "ground_state": {"method": "r²SCAN", "program": "dft", "energy_above_hull_meV_per_atom": 76, "magnetic_order": "none"}, "notes_on_the_results": {"notes": ["The free electrons' plasma energy is 3.83 eV (3.9 across c and 3.7 along c). The mean ε₁ first rises through zero at 0.64 eV, but with an ε₂ of 12 that is too damped to count as a plasmon. The lowest zero that is sharp, or has little loss, is the plasmon at 13.68 eV.", "Up to 8 eV, the mean ε₂ of the transitions between bands has local peaks of 43 at 1.5 eV and 6.8 at 6.6 eV. It is already over 1 at 0.3 eV, the lowest energy that is looked at, so no onset is given. A clear window, in which it stays under 1 just above the plasmon, is looked for only where the plasmon lies under 5 eV.", "The absorption of a small sphere of it in water has no strong, clear peak between 0.5 and 5 eV, but rises to 111 μm² per μm³ by 5 eV. The sphere's plasmon needs ε₁ near −3.5 and a small ε₂."]}, "run_times": {"this_property": ["r²SCAN single point with independent-particle optics (6 atoms, 525 k-points, 83 bands, k·p interpolation between the k-points): 33 s on 4 vCPUs (AMD EPYC)."]}}